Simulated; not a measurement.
{"formula": "CuBS2", "space_group": "P2_1", "property": "Seebeck coefficient against doping and temperature", "of": {"carriers": "electrons"}, "method": {"name": "Boltzmann equation at a constant relaxation time, on HSE06's bands with spin–orbit coupling, as our own script fitted them to its levels and r²SCAN's", "program": "The DFT code and BoltzTraP2 26.3.1", "known_error": "In our only tests with gaps over 1 eV in r²SCAN, on three oxides and TiCoSb, whose gaps reach 2.2 eV, it fell short of all 14 measured coefficients, typically by a third."}, "notes": ["BoltzTraP2 interpolated the bands from 595 k-points that symmetry leaves distinct, and misses further points near the edges by about 1 meV.", "Each mass is that of one parabolic band with as many electrons and the same conductivity or Seebeck coefficient.", "The values without an axis are for grains of all orientations side by side. In so low a symmetry the axes are the conductivity's principal ones, which are found anew at each doping and temperature.", "While one sign of carrier conducts, the coefficient depends on how the relaxation time changes with energy, and not on its length. The second set of values has scattering in proportion to the density of states, which in doped crystals missed measurements by more, nearly always falling short, and sometimes had the wrong sign.", "The highest power factor is sought among the dopings of 10¹⁷ to 10²¹ per cm³ that give the coefficient the carriers' own sign, and leave the Fermi level within 0.5 eV of the gap.", "Doping only moves the Fermi level in the static crystal's bands, which is crude at 10²¹ per cm³. Phonon drag and polarons are left out, and whether the crystal can be so doped or so heated isn't calculated.", "The remaining notes are on the crystal's structure and ground state.", "r²SCAN puts Cu's and Ag's filled d levels too high, so such a compound's gap is typically 0.6 to 1.1 eV too narrow, and can close."], "caution": "The crystal's structure or ground state is in some doubt; see the notes after the results.", "structure": {"cell": {"a": 3.927, "b": 4.74, "c": 6.786, "beta": 91.99}, "sites": [["Cu", "2a", 0.2232, 0, 0.1465], ["B", "2a", 0.0788, 0.1446, 0.63], ["S", "2a", 0.1968, 0.3287, 0.3977], ["S", "2a", 0.2686, 0.2554, 0.8613]], "relaxed_in": "r²SCAN", "starting_structure": "a calculated one from the Alexandria database"}, "values": {"net_doping_per_cm3": [1e+18, 1e+19, 1e+20, 1e+21], "seebeck_coefficient_microvolt_per_K": {"300 K": [-599, -402, -211, -65], "600 K": [-685, -487, -291, -111], "900 K": [-727, -529, -331, -140]}, "seebeck_coefficient_with_scattering_by_density_of_states_microvolt_per_K": {"300 K": [-546, -348, -161, -58], "600 K": [-646, -448, -256, -112], "900 K": [-709, -511, -316, -146]}, "seebeck_coefficient_by_axis_microvolt_per_K": {"best conducting": {"300 K": [-603, -406, -216, -74], "600 K": [-694, -496, -300, -119], "900 K": [-736, -538, -340, -147]}, "second": {"300 K": [-586, -389, -197, -51], "600 K": [-667, -469, -273, -98], "900 K": [-713, -514, -317, -133]}, "third": {"300 K": [-621, -422, -226, -48], "600 K": [-678, -480, -281, -83], "900 K": [-706, -508, -309, -108]}}, "conductivity_over_relaxation_time_1e18_per_ohm_m_s": {"300 K": [0.03, 0.3, 2.9, 23], "600 K": [0.026, 0.26, 2.5, 22], "900 K": [0.024, 0.24, 2.3, 21]}, "conductivity_over_relaxation_time_by_axis_1e18_per_ohm_m_s": {"best conducting": {"300 K": [0.053, 0.53, 5.2, 45], "600 K": [0.048, 0.48, 4.8, 45], "900 K": [0.046, 0.46, 4.5, 44]}, "second": {"300 K": [0.029, 0.29, 2.8, 17], "600 K": [0.022, 0.22, 2.1, 16], "900 K": [0.019, 0.19, 1.8, 15]}, "third": {"300 K": [0.0081, 0.081, 0.84, 6.9], "600 K": [0.0074, 0.074, 0.73, 5.8], "900 K": [0.0063, 0.063, 0.62, 5.1]}}, "fermi_level_above_the_conduction_band_bottom_eV": {"300 K": [-0.12, -0.06, 0.01, 0.13], "600 K": [-0.29, -0.17, -0.05, 0.12], "900 K": [-0.48, -0.3, -0.12, 0.11]}, "conductivity_mass_in_electron_masses": {"300 K": [0.94, 0.94, 0.97, 1.2], "600 K": [1.1, 1.1, 1.1, 1.3], "900 K": [1.2, 1.2, 1.2, 1.3]}, "seebeck_mass_in_electron_masses": {"300 K": [2.3, 2.3, 2.3, 2.2], "600 K": [2.2, 2.2, 2.2, 2.0], "900 K": [2.0, 2.0, 2.0, 1.9]}, "highest_power_factor_over_relaxation_time_1e10_W_per_m_K2_s": {"300 K": 15, "600 K": 31, "900 K": 44}, "doping_at_that_power_factor_per_cm3": {"300 K": 2e+20, "600 K": 5e+20, "900 K": 7e+20}, "seebeck_coefficient_at_that_power_factor_microvolt_per_K": {"300 K": -146, "600 K": -164, "900 K": -171}, "gap_of_these_bands_eV": 1.96}, "ground_state": {"method": "r²SCAN", "program": "dft", "energy_above_hull_meV_per_atom": 68, "magnetic_order": "none"}, "notes_on_the_results": {"notes": ["The bands are r²SCAN's, corrected by a fit to HSE06's own levels at 65 k-points. Near the edges the fit misses a point that is left out of it by about 5 meV, on average.", "The bands have a gap of 1.96 eV, against a gap of 1.18 eV in r²SCAN with spin–orbit coupling.", "Within 0.3 eV of their bottom, the conduction bands have minima at a point near k = (0.01, 0.26, 0.08) (2 valleys). Here k is in the reciprocal axes of the conventional cell. Valleys with a barrier of under 15 meV between them count as one.", "The remaining notes are on the crystal's structure and ground state.", "The crystal lies 68 meV per atom above another structure of this formula, one from the Materials Project in space group I-42d."]}, "run_times": {"this_property": ["r²SCAN+SOC single point with band energies, 8 runs (8 atoms, 72 k-points): from 10 s (bands at 17 k-points) to 23 s (bands at 104 k-points) on 16 vCPUs, summing to 2.2 min.", "Gaussian-process model of a hybrid's correction to the bands, 3 runs: 3 to 6 s each on 4 vCPUs (AMD EPYC), summing to 13 s.", "HSE06+SOC single point with band energies, 2 runs (8 atoms, 40 k-points, light settings): 73 s (bands at 20 k-points) and 77 s (bands at 28 k-points) on 16 vCPUs (AMD EPYC).", "BoltzTraP2, band interpolation and Boltzmann transport (8 atoms, 12 bands, 595 irreducible k-points): 10 s on 4 vCPUs (AMD EPYC).", "BoltzTraP2, band interpolation and search for valleys (8 atoms, 12 bands, 595 irreducible k-points): 7 s on 4 vCPUs (AMD EPYC).", "Together these used 77 vCPU-minutes."]}}